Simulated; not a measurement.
{"formula": "ScZrAg6", "space_group": "C2/m", "property": "orbital make-up of the electronic states", "method": {"name": "r²SCAN, with Löwdin's projections of the states", "program": "our DFT code", "known_error": "In our tests on 61 crystals, our DFT code and VASP agreed within 0.05 eV on a centre and 1 point on a share nine times in ten, but another choice of orbitals often changes a share by 10 to 60% of itself, and typically moves a centre by 0.1 eV, or by 0.3 for an early metal's d and 0.7 for a metal's p."}, "notes": ["Our DFT code projects the states on free atoms' orbitals, made orthogonal by Löwdin's method, and our own script averages over energy, so counts and shares are approximate.", "A shell's centre is the mean energy of the middle 80% of its filled states, over all its element's atoms, and its marks are the means around their 10% and 90% points. Its count includes its share of the bonds, so a formally empty shell has one too.", "Energies are from the Fermi level, and states are counted down to −12 eV, or −17 for Sc 3d and Zr 4d. A shell may have gaps between its marks, so its centre is a mean and needn't be a level. Weight in a distant band can pull a mark far out, and the centre too.", "Densities of states are of both spins, and are converged to about 5%, except beside narrow peaks and in dips. Those at the Fermi level are averaged over about 0.1 eV, so beside a steep edge they take in its tail.", "The rest of the states lies in shells that aren't named, such as most elements' outer s, or in no orbital, as between the atoms. Most metals' empty p shells aren't projected on, so their neighbours' counts and shares take in part of that weight.", "The d shell of Sc is wide enough to take in part of the neighbours' states, so its weight in the filled states and at the Fermi level can be too high."], "values": {"filled_shells": {"Sc 3d": {"electrons_per_atom": 1.8, "centre_eV": -2.13, "lower_mark_eV": -5.9, "upper_mark_eV": -0.2}, "Zr 4d": {"electrons_per_atom": 3.2, "centre_eV": -2.2, "lower_mark_eV": -6.0, "upper_mark_eV": -0.3}, "Ag 4d": {"electrons_per_atom": 9.8, "centre_eV": -5.2, "lower_mark_eV": -6.3, "upper_mark_eV": -4.0}}, "states_at_the_fermi_level_per_eV_per_atom": 0.47, "mean_states_per_eV_per_atom_in_ranges_from_the_fermi_level": {"−1.5 to 0 eV": 0.46, "−0.3 to 0 eV": 0.47, "0 to 0.3 eV": 0.53, "0 to 1.5 eV": 0.67}, "shares_at_the_fermi_level_percent": {"Zr 4d": 35, "Sc 3d": 27, "Ag 4d": 9, "the rest": 29}, "states_at_the_fermi_level_per_eV_per_atom_of_its_element": {"Sc 3d": 1.01, "Zr 4d": 1.3, "Ag 4d": 0.056}}, "structure": {"cell": {"a": 9.036, "b": 4.279, "c": 8.576, "beta": 118.32}, "sites": [["Sc", "2a", 0, 0, 0], ["Zr", "2c", 0, 0, 0.5], ["Ag", "4i", 0.2489, 0, 0.374], ["Ag", "4i", 0.2508, 0, 0.8757], ["Ag", "4i", 0.5004, 0, 0.75]], "relaxed_in": "r²SCAN", "starting_structure": "a calculated one from the Alexandria database"}, "ground_state": {"method": "r²SCAN", "program": "our DFT code", "energy_above_hull_meV_per_atom": 64, "magnetic_order": "none"}, "notes_on_the_results": {"notes": ["Within 1.5 eV of the Fermi level the density of states, per eV and atom and averaged over about 0.1 eV, is highest (1.28) at the upper end of that range. Within 1.5 eV of the Fermi level it is lowest (0.28) at the lower end of that range."]}, "run_times": {"this_property": ["Our DFT code, r²SCAN single point with density of states (8 atoms, 10×10×10 k-mesh, 18×18×18 k-mesh for the density of states): 60 s on 16 vCPUs (AMD EPYC)."]}}